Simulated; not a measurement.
{"formula": "Ba2ScO3F", "space_group": "I4mm", "property": "Raman spectrum", "method": {"name": "harmonic modes at Γ, from force constants, Born charges and Raman tensors by perturbation theory in r²SCAN, with Placzek's formula for a powder's areas at 532 nm and 300 K, off resonance", "program": "The DFT code, with our own scripts for the modes, their symmetries and their areas", "known_error": "In our tests on 40 insulators, half of 110 measured Raman lines were met within 1.4%, and nine in ten within 7%; the line of largest area was the one that is measured strongest in 8 of 10 crystals (whose spectra we took from memory), and no efficiency was set against a measured one."}, "notes": ["Strongest means of largest area. Widths aren't calculated, and a narrow line may stand taller.", "Only a few kinds of bond are examined in naming a mode's motion, so it may also stretch others.", "Stability away from Γ wasn't calculated.", "The remaining notes are on the crystal's structure and ground state.", "The gap in r²SCAN is typically 20 to 30% too narrow, by our tests."], "caution": "Some of these results are doubtful; see the notes after them.", "values": {"lines_allowed_by_symmetry": 12, "strongest_line_cm-1": 158, "strongest_line_percent_of_area": 31, "strongest_line_efficiency_1e-9_per_cm_per_sr": 62, "total_efficiency_1e-9_per_cm_per_sr": 200, "lines": [{"frequency_cm-1": 84, "symmetry": "E", "area_percent_of_strongest": 16, "kinetic_energy_and_motion": "Ba 98%"}, {"frequency_cm-1": 132, "symmetry": "E", "area_percent_of_strongest": 1, "kinetic_energy_and_motion": "F 46%, O 25%, Ba 23%"}, {"frequency_cm-1": 158, "symmetry": "A1", "area_percent_of_strongest": 100, "kinetic_energy_and_motion": "Ba 99%"}, {"frequency_cm-1": 175, "symmetry": "A1", "area_percent_of_strongest": 7, "kinetic_energy_and_motion": "O 34%, Sc 32%, Ba 29%"}, {"frequency_cm-1": 176, "symmetry": "E", "area_percent_of_strongest": 3, "kinetic_energy_and_motion": "F 48%, O 40%"}, {"frequency_cm-1": 223, "symmetry": "E", "area_percent_of_strongest": 34, "kinetic_energy_and_motion": "O 73%, Sc 21%"}, {"frequency_cm-1": 247, "symmetry": "A1", "area_percent_of_strongest": 26, "kinetic_energy_and_motion": "F 81%, Sc 18%"}, {"frequency_cm-1": 254, "symmetry": "B1", "area_percent_of_strongest": 8, "kinetic_energy_and_motion": "O 100%"}, {"frequency_cm-1": 306, "symmetry": "E", "area_percent_of_strongest": 13, "kinetic_energy_and_motion": "O 54%, Sc 46%"}, {"frequency_cm-1": 421, "symmetry": "A1", "area_percent_of_strongest": 13, "kinetic_energy_and_motion": "O 68%, Sc 24%"}, {"frequency_cm-1": 486, "symmetry": "E", "area_percent_of_strongest": 69, "kinetic_energy_and_motion": "O 94%; stretches Sc–O"}, {"frequency_cm-1": 500, "symmetry": "A1", "area_percent_of_strongest": 37, "kinetic_energy_and_motion": "O 84%; stretches Sc–O"}], "optical_modes_by_where_symmetry_allows_them": {"Raman": "B1", "Raman and infrared": "5A1 + 6E"}, "mean_electronic_permittivity": 3.67}, "structure": {"cell": {"a": 4.148, "c": 13.523}, "sites": [["Ba", "2a", 0, 0, 0], ["Ba", "2a", 0, 0, 0.275], ["Sc", "2a", 0, 0, 0.6258], ["O", "2a", 0, 0, 0.4764], ["O", "4b", 0, 0.5, 0.1447], ["F", "2a", 0, 0, 0.8036]], "relaxed_in": "r²SCAN", "starting_structure": "a calculated one from the Materials Project"}, "ground_state": {"method": "r²SCAN", "program": "dft", "energy_above_hull_meV_per_atom": 0, "magnetic_order": "none"}, "notes_on_the_results": {"notes": ["The line at 486 cm⁻¹ is 69% as strong as the strongest, so the calculation's error could make them change places.", "In the vibration at 158 cm⁻¹, with the largest move of an atom taken as 0.1 Å, the first-order changes of length include 0.00 to +0.04 Å for Sc–O (2.02 to 2.09 Å long, and changing most at 2.02), −0.02 Å for Sc–F (2.40 Å long), −0.10 to −0.01 Å for Ba–F (2.66 to 2.96 Å long, and changing most at 2.66) and −0.11 to +0.08 Å for Ba–O (2.72 to 2.95 Å long, and changing most at 2.72).", "For the three strongest lines, the sites with at least 15% of the kinetic energy are: Ba1 (54%) and Ba2 (44%) in the A1 line at 158 cm⁻¹; O2 (93%) in the E line at 486 cm⁻¹; O1 (83%) in the A1 line at 500 cm⁻¹. An element's sites are numbered in the structure's order.", "Polar modes are given at their transverse frequencies, with only the Raman area that is scattered within about 15 cm⁻¹ of those. Their longitudinal and oblique waves scatter at other frequencies, up to 601 cm⁻¹, and are left out of the lines, the total and the shares."]}, "run_times": {"this_property": ["r²SCAN DFPT Γ-point phonons, permittivity and Born charges with their ground state (7 atoms, 72 k-points, further k-points of its own for the field's response): 31 s on 4 vCPUs (AMD EPYC).", "r²SCAN DFPT Raman tensors and χ⁽²⁾ with their ground state (7 atoms, 4×4×4 k-mesh, 6×6×6 k-mesh for the density and further k-points of its own for the field's response): 25 s on 16 vCPUs (Intel Xeon).", "Together these used 8.7 vCPU-minutes."]}}